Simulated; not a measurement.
{"formula": "BaAuGa2", "space_group": "R-3m", "property": "Bader charges", "method": {"name": "r²SCAN, with Bader's analysis of the density", "program": "our DFT code", "known_error": "In our tests on over 100 crystals, our DFT code's and VASP's mean charges of an element differed by 0.01 e in the median, and by about 0.3 e at most, in perchlorates, where our DFT code's match a calculation with all the electrons."}, "notes": ["A Bader charge is not an oxidation state: in a salt it's usually smaller, and in an alloy it also counts how the atoms share the space.", "Our own script averages the atoms' charges, and gives any maximum of the density on a bond between two like atoms of a non-metal or metalloid to those atoms.", "Electrons between the atoms, as in an electride, count as an atom's unless the density has a maximum there.", "The values leave out spin–orbit coupling."], "values": {"mean_charges_e": {"Ba": 1.22, "Au": -1.11, "Ga": -0.05}, "mean_basin_volumes_Å3": {"Ba": 29.6, "Au": 28.4, "Ga": 22.0}}, "structure": {"cell": {"a": 4.412, "c": 18.17}, "sites": [["Ba", "3a", 0, 0, 0], ["Au", "3b", 0, 0, 0.5], ["Ga", "6c", 0, 0, 0.2072]], "relaxed_in": "r²SCAN", "starting_structure": "a calculated one from the Alexandria database"}, "ground_state": {"method": "r²SCAN", "program": "our DFT code", "energy_above_hull_meV_per_atom": 98, "magnetic_order": "none"}, "run_times": {"this_property": ["Our DFT code, r²SCAN single point with Bader charges (4 atoms, 2,560 k-points): 41 s on 4 vCPUs (Intel Xeon)."]}}